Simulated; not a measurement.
{"formula": "Sc2MgHg", "space_group": "Fm-3m", "property": "plasma frequency and Fermi velocity", "method": {"name": "r²SCAN", "program": "The DFT code and BoltzTraP2 26.3.1", "known_error": "In our tests on 28 metals, its plasma frequencies missed the measured ones by 13% in the median and were mostly too high, most of all in the magnets Fe and FeSn, at 1.7 and 2.6 times the measured."}, "notes": ["BoltzTraP2 interpolated the bands from 1869 irreducible k-points. The sums over the Fermi surface are at 300 K, without spin–orbit coupling, averaged over magnetic domains. The plasma frequency is Drude's, unscreened. All electrons are taken to have one mean free path λ, which isn't calculated. Correlations that make electrons heavier are left out.", "These are the figures of the magnetic order that is given, and can change much with that order."], "caution": "The crystal's structure or ground state is in some doubt; see the notes after the results.", "values": {"plasma_frequency_eV": 2.27, "rms_fermi_velocity_1e5_m_per_s": 2.67, "resistivity_times_mean_free_path_1e-16_ohm_m2": 29.5}, "structure": {"cell": {"a": 7.042}, "sites": [["Sc", "8c", 0.25, 0.25, 0.25], ["Mg", "4a", 0, 0, 0], ["Hg", "4b", 0.5, 0.5, 0.5]], "relaxed_in": "r²SCAN", "starting_structure": "a calculated one from the Materials Project"}, "ground_state": {"method": "r²SCAN", "program": "dft", "energy_above_hull_meV_per_atom": 58, "magnetic_order": "antiferromagnetic", "kind_of_order_is_decided_in_this_method": false}, "notes_on_the_results": {"notes": ["On their own k-mesh, these sums have 0.61 states per eV and atom at the Fermi level.", "The remaining notes are on the crystal's structure and ground state.", "The magnetic order is undecided, since the lowest states are too close to rank with confidence. DFT often gives a metal weak moments that the real one lacks, so this one's may not be real.", "In its magnetic order, a distortion strains the crystal by up to 0.8%, which is averaged out in the structure that is given."]}, "run_times": {"this_property": ["r²SCAN single point with band energies, 10 runs (8 atoms, 1,372 k-points, spin-polarised): from 12 s (bands at 54 k-points) to 66 s (bands at 935 k-points) on 16 vCPUs, summing to 7.0 min.", "BoltzTraP2, band interpolation and Boltzmann transport, 5 runs (8 atoms): from 6 s (12 bands, 54 irreducible k-points) to 25 s (12 bands, 1,869 irreducible k-points) on 4 vCPUs (AMD EPYC), summing to 57 s.", "Together these used 1.9 vCPU-hours."]}}